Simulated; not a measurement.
{"formula": "Hg5In4Cl4", "space_group": "C2/m", "property": "orbital make-up of the electronic states", "method": {"name": "r²SCAN+rVV10, with Löwdin's projections of the states", "program": "our DFT code", "known_error": "In our tests on 61 crystals, our DFT code and VASP agreed within 0.05 eV on a centre and 1 point on a share nine times in ten, but another choice of orbitals often changes a share by 10 to 60% of itself, and typically moves a centre by 0.1 eV, or by 0.3 for an early metal's d and 0.7 for a metal's p."}, "notes": ["Our DFT code projects the states on free atoms' orbitals, made orthogonal by Löwdin's method, and our own script averages over energy, so counts and shares are approximate.", "A shell's centre is the mean energy of the middle 80% of its filled states, over all its element's atoms, and its marks are the means around their 10% and 90% points. Its count includes its share of the bonds, so a formally empty shell has one too.", "Energies are from the Fermi level, and states are counted down to −17 eV. A shell may have gaps between its marks, so its centre is a mean and needn't be a level. Weight in a distant band can pull a mark far out, and the centre too.", "Densities of states are of both spins, and are converged to about 5%, except beside narrow peaks and in dips. Those at the Fermi level are averaged over about 0.1 eV, so beside a steep edge they take in its tail.", "These states are calculated without spin–orbit coupling, which would split Hg 5d and In 5p."], "caution": "Some of these results are doubtful; see the notes after them.", "structure": {"cell": {"a": 15.611, "b": 3.875, "c": 13.095, "beta": 115.7}, "sites": [["Hg", "2a", 0, 0, 0], ["Hg", "4i", 0.3448, 0, 0.0376], ["Hg", "4i", 0.3699, 0, 0.8212], ["In", "4i", 0.1263, 0, 0.3538], ["In", "4i", 0.305, 0, 0.2403], ["Cl", "4i", 0.0555, 0, 0.6707], ["Cl", "4i", 0.3435, 0, 0.4846]], "relaxed_in": "r²SCAN+rVV10", "starting_structure": "a calculated one from the Alexandria database"}, "values": {"filled_shells": {"Hg 5d": {"electrons_per_atom": 10.0, "centre_eV": -7.36, "lower_mark_eV": -8.1, "upper_mark_eV": -6.7}, "In 5s": {"electrons_per_atom": 1.6, "centre_eV": -4.35, "lower_mark_eV": -7.9, "upper_mark_eV": -1.1}, "In 5p": {"electrons_per_atom": 1.4, "centre_eV": null, "lower_mark_eV": null, "upper_mark_eV": -1.4}, "Cl 3p": {"electrons_per_atom": 5.4, "centre_eV": -4.56, "lower_mark_eV": -6.5, "upper_mark_eV": -3.0}}, "states_at_the_fermi_level_per_eV_per_atom": 0.15, "mean_states_per_eV_per_atom_in_ranges_from_the_fermi_level": {"−1.5 to 0 eV": 0.2, "−0.3 to 0 eV": 0.13, "0 to 0.3 eV": 0.25, "0 to 1.5 eV": 0.33}, "shares_at_the_fermi_level_percent": {"In 5p": 27, "In 5s": 19, "Cl 3p": 10, "Hg 5d": 1, "the rest": 43}, "states_at_the_fermi_level_per_eV_per_atom_of_its_element": {"Hg 5d": 0.004, "In 5s": 0.094, "In 5p": 0.13, "Cl 3p": 0.048}}, "ground_state": {"method": "r²SCAN+rVV10", "program": "our DFT code", "energy_above_hull_meV_per_atom": 61, "magnetic_order": "none"}, "notes_on_the_results": {"notes": ["Part of In 5p lies far down, among the s bands, which pull its lower mark down to −11.8 eV, and can pull its centre too, which comes out at −4.80 eV, so neither is given as a value.", "Within 1.5 eV of the Fermi level the density of states, per eV and atom and averaged over about 0.1 eV, is highest (0.44) at +0.95 eV. Within 1.5 eV of the Fermi level it is lowest (0.073) at −0.60 eV.", "The rest of the states lies in shells that aren't named, such as most elements' outer s, or in no orbital, as between the atoms. At the Fermi level it is so large that the named shells are a poor description. Most metals' empty p shells aren't projected on, so their neighbours' counts and shares take in part of that weight."]}, "run_times": {"this_property": ["Our DFT code, r²SCAN+rVV10 single point with density of states (13 atoms, 10×10×10 k-mesh, 18×18×18 k-mesh for the density of states): 8.9 min on 16 vCPUs (Intel Xeon)."]}}